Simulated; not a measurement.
{"formula": "MnFeF5·2H2O", "space_group": "Imma", "property": "effective masses", "method": {"name": "r²SCAN+U without spin–orbit coupling or phonons, as the bare bands' conductivity masses, averaged over each edge's carriers at 300 K", "program": "The DFT code and BoltzTraP2 26.3.1"}, "notes": ["A carrier's mass is the harmonic mean over directions.", "The distance to the next band is the least at one k-point, among the states within 0.1 eV of the edge.", "A density-of-states mass is that of one band with both spins which would hold as many carriers.", "The moments are held in their order, which a real crystal may have lost at 300 K. Another order, even of nearly the same energy, can halve or double a heavy mass.", "These masses can depend strongly on the U, and with the same U two codes differed by a quarter in one of our tests. Real carriers in such a crystal may hop as small polarons, which are left out.", "Coordinates of k are in the reciprocal axes of the conventional cell.", "The remaining notes are on the crystal's structure and ground state.", "In our tests on five chlorides and bromides, the gap in r²SCAN with a U was up to 1.5 eV too narrow. We have tested no fluoride, whose gap may be several eV too narrow.", "r²SCAN+U can choose the wrong magnetic order, or give one to a crystal that really has none."], "caution": "Some of these results are doubtful; see the notes after them.", "structure": {"cell": {"a": 7.58, "b": 10.953, "c": 6.614}, "sites": [["Mn", "4a", 0, 0, 0], ["Fe", "4c", 0.25, 0.25, 0.25], ["O", "8h", 0, 0.0678, 0.6948], ["H", "16j", 0.1024, 0.0897, 0.6142], ["F", "4e", 0, 0.25, 0.3269], ["F", "16j", 0.2085, 0.1243, 0.0504]], "relaxed_in": "r²SCAN+U (U = 1.7 eV on Mn and 2.5 eV on Fe)", "starting_structure": "a measured one from the Crystallography Open Database"}, "values": {"electron_mass_mₑ": 5.8, "electron_masses_by_direction_mₑ": {"along a": 2.9, "along b": 7.9, "along c": 22}, "electron_density_of_states_mass_mₑ": 7.6, "effective_density_of_conduction_states_at_300_K_per_cm3": 5.2e+20, "conduction_bottom_at": "zone-boundary point k = (0, 1, 0)", "distance_to_the_next_conduction_band_of_its_spin_eV": 0.0, "distance_to_the_conduction_bottom_of_the_other_spin_eV": 2.96, "hole_mass_mₑ": 8.0, "hole_masses_by_direction_mₑ": {"along a": 5.9, "along b": 8.7, "along c": 11}, "hole_density_of_states_mass_mₑ": 3.8, "effective_density_of_valence_states_at_300_K_per_cm3": 1.9e+20, "valence_top_at": "zone-boundary point k = (0, 1, 0)", "distance_to_the_next_valence_band_of_its_spin_eV": 0.03, "distance_to_the_valence_top_of_the_other_spin_eV": 1.76}, "ground_state": {"method": "r²SCAN+U", "program": "dft", "energy_above_hull_meV_per_atom": 0, "magnetic_order": "ferrimagnetic"}, "notes_on_the_results": {"notes": ["The remaining notes are on the crystal's structure and ground state.", "A non-collinear magnetic order, of which none was calculated, is likely to be lower."], "on_the_method": {"known_error": "We have no test on magnets or on bands as narrow as its electrons' and holes', whose masses depend strongly on the functional and the U, and whose real carriers often hop as small polarons."}}, "run_times": {"this_property": ["r²SCAN+U single point with band energies, 5 runs (26 atoms, 144 k-points, spin-polarised): from 16 s (bands at 38 k-points) to 56 s (bands at 320 k-points) on 16 vCPUs (AMD EPYC), summing to 3.5 min.", "BoltzTraP2, band interpolation and Boltzmann transport (26 atoms, 10 bands, 376 irreducible k-points): 7 s on 4 vCPUs (AMD EPYC).", "Together these used 57 vCPU-minutes."]}}